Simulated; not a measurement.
{"formula": "Y5Si2B8", "space_group": "P4/mbm", "property": "optical response and colour of a metal", "method": {"name": "r²SCAN", "program": "dft", "known_error": "In our tests on 21 metals, its reflectance near 633 nm missed the measured one by 4 percentage points in the median, but by 19 to 28 in copper, TiN and AuAl₂, and in an earlier test by 38 in VN."}, "notes": ["The spectrum is that of independent particles, without local fields or spin–orbit coupling. The free electrons' damping isn't calculated, but taken as 0.1 eV. The transitions between bands are smeared by 0.1 eV, and their lifetimes, which would smooth peaks and dips, are left out.", "A reflectance is a flat surface's at normal incidence, and the colour is that of its mirror reflection in daylight. They and ε are means over polarisations. The film is free-standing and has that mean ε, and the sunlight is AM1.5G. The sphere is far smaller than the wavelength, and a value for a range is a mean over photon energy.", "The lowest plasmon is taken as the first energy at which ε₁ rises through zero with an ε₂ under 2, or under 5 if that zero is sharp. The strongest peak of energy loss can lie far higher. Over 8 eV ε₁ often grazes zero, so the plasmon can be many eV wide, and another zero could have counted. Its energy hasn't been tested against measurement."], "values": {"unscreened_plasma_energy_of_free_electrons_eV": 2.65, "least_unscreened_plasma_energy_over_polarisations_eV": 2.34, "polarisation_of_plasmon_and_onset": "across c", "lowest_plasmon_eV": 17.17, "interband_onset_eV": null, "reflectance_percent": {"450 nm": 39, "550 nm": 43, "633 nm": 45, "650 nm": 44}, "permittivity_at_633_nm": {"ε1": 4.8, "ε2": 14}, "interband_ε2": {"0.5 eV": 37, "0.75 eV": 29, "1 eV": 23, "1.25 eV": 19, "1.5 eV": 18, "2 eV": 14, "3 eV": 12, "5 eV": 8.4}, "colour_CIELAB": {"L*": 72, "a*": 0, "b*": 4, "C*": 4}, "sunlight_absorbed_by_an_opaque_piece_percent": 53, "daylight_through_a_10_nm_film_percent": 33, "width_of_hyperbolic_range_eV": 0.0, "absorption_of_a_small_sphere_in_water_um2_per_um3": {"400 to 700 nm": 16, "700 to 1350 nm": 6.8}, "mean_interband_ε2_from_800_to_2500_nm": 25}, "structure": {"cell": {"a": 7.238, "c": 8.119}, "sites": [["Y", "2a", 0, 0, 0], ["Y", "8k", 0.181, 0.681, 0.2763], ["Si", "4g", 0.3853, 0.8853, 0], ["B", "4e", 0, 0, 0.3391], ["B", "4h", 0.4091, 0.9091, 0.5], ["B", "8j", 0.0392, 0.1718, 0.5]], "relaxed_in": "r²SCAN", "starting_structure": "a calculated one from the Materials Project"}, "ground_state": {"method": "r²SCAN", "program": "dft", "energy_above_hull_meV_per_atom": 0, "magnetic_order": "none"}, "notes_on_the_results": {"notes": ["The free electrons' plasma energy is 2.65 eV (2.8 across c and 2.3 along c). The plasmon is given for light polarised across c, where the crystal conducts best. That polarisation's ε₁ first rises through zero at 0.74 eV, but with an ε₂ of 28 that is too damped to count as a plasmon. The lowest zero that is sharp, or has little loss, is the plasmon at 17.17 eV.", "For light polarised across c, the ε₂ of the transitions between bands is already over 1 at 0.3 eV, the lowest energy that is looked at, so no onset is given. A clear window, in which it stays under 1 just above the plasmon, is looked for only where the plasmon lies under 5 eV.", "At 633 nm, by axis, ε is 7.9 + 14i across c and −1.3 + 13i along c. Depending on the polarisation, it reflects 42% across c and 49% along c, a contrast of 7 points.", "The absorption of a small sphere of it in water has no strong, clear peak between 0.5 and 5 eV, but rises to 45 μm² per μm³ by 5 eV. The sphere's plasmon needs ε₁ near −3.5 and a small ε₂.", "From 0.34 eV to 0.74 eV, ε₁ is negative for one polarisation and positive for another, and that is the widest of several such stretches. But to count as hyperbolic it has to be larger in size than ε₂ in both, and no such range is 0.05 eV wide. Within that stretch it comes nearest at 0.44 eV, where ε is −16 + 41i across c and 12 + 52i along c."]}, "run_times": {"this_property": ["r²SCAN single point with independent-particle optics (30 atoms, 150 k-points, 75-point k-mesh for the optics, 269 bands, k·p interpolation between the k-points): 41 s on 16 vCPUs (AMD EPYC)."]}}